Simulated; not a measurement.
{"formula": "Ag2FeGeSe4", "space_group": "Pmn2_1", "property": "electric field gradients and quadrupole couplings", "method": {"name": "r²SCAN", "program": "dft", "known_error": "In our tests on 74 crystals, none a known magnet or with a U, 83 quadrupole couplings lay typically 10% from the measured ones, but small ones can be far off, and in four salts with nearly degenerate d orbitals Fe's Mössbauer splittings were mostly 1.6 to 3 times too large."}, "notes": ["The gradients are for atoms at rest. Vzz is the tensor's principal value of largest size. A coupling is the size of eQVzz/h, for the isotope's tabulated quadrupole moment Q (Stone, IAEA, INDC(NDS)-0833, 2021). A site's number counts its element's sites in the structure's order.", "The gradients are those of the magnetic state, whose order, uneven filling of the orbitals or slight distortion can give a site a gradient or an asymmetry that the structure's symmetry forbids. Where it makes a site's atoms differ, the largest is given. An NQR line leaves out the hyperfine field of that order, which would split it.", "The remaining notes are on the crystal's structure and ground state.", "r²SCAN can choose the wrong magnetic order, or give one to a crystal that really has none."], "caution": "The crystal's structure or ground state is in some doubt; see the notes after the results.", "structure": {"cell": {"a": 7.962, "b": 7.293, "c": 6.824}, "sites": [["Ag", "4b", 0.2431, 0.1775, 0], ["Fe", "2a", 0, 0.3468, 0.4731], ["Ge", "2a", 0, 0.6626, 0.9816], ["Se", "2a", 0, 0.3674, 0.8316], ["Se", "2a", 0, 0.6487, 0.3323], ["Se", "4b", 0.2526, 0.1713, 0.3828]], "relaxed_in": "r²SCAN", "starting_structure": "a calculated one from the Materials Cloud three-dimensional crystals database, as copied in the data set Massive Atomic Diversity"}, "values": {"sites": {"Ag": {"Vzz_1e21_V_per_m2": -4.44, "asymmetry": 0.58}, "Fe": {"Vzz_1e21_V_per_m2": -12.4, "asymmetry": 0.37}, "Ge": {"Vzz_1e21_V_per_m2": 0.92, "asymmetry": 0.79, "Vzz_axis": "at 56° to its shortest bond (to Se)", "isotope": "73Ge", "quadrupole_coupling_size_MHz": 4.35, "highest_NQR_line_MHz": 0.687}, "Se1": {"Vzz_1e21_V_per_m2": 29.8, "asymmetry": 0.32}, "Se2": {"Vzz_1e21_V_per_m2": 31.0, "asymmetry": 0.21}, "Se3": {"Vzz_1e21_V_per_m2": 27.3, "asymmetry": 0.07}}}, "ground_state": {"method": "r²SCAN", "program": "dft", "energy_above_hull_meV_per_atom": 19, "magnetic_order": "antiferromagnetic"}, "notes_on_the_results": {"notes": ["By Löwdin's projections, Ge's p orbital along the axis of Vzz holds 0.72 electrons, and the two across it 0.74 each on average. These counts move charge from anions to cations, so they compare only between sites with like neighbours, and to about 0.03 electron. In our tests an imbalance of under 0.2 electron followed the gradient poorly.", "The remaining notes are on the crystal's structure and ground state.", "Without a U, the gap in r²SCAN of a compound with moments on an open d shell can be several times too narrow."]}, "run_times": {"this_property": ["r²SCAN single point with electric field gradients (32 atoms, 64 k-points, spin-polarised): 2.5 min on 16 vCPUs (AMD EPYC).", "r²SCAN single point (32 atoms, 64 k-points, spin-polarised): 3.3 min on 16 vCPUs (AMD EPYC).", "Together these used 93 vCPU-minutes."]}}